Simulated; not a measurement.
{"material": "amorphous Si₀.₆Ba₀.₄O₁.₆ on Si₃Ge", "family": "amorphous insulators on silicon, germanium and other cubic channels", "design": {"channel": "Si3Ge", "host": "Si", "guest": "Ba", "share": 0.4, "nitrogen": 0}, "what": "one periodic stack of amorphous Si₀.₆Ba₀.₄O₁.₆ and Si₃Ge(001), with two interfaces", "formula": "Ba18Ge24O88Si91", "method": "A stack is periodic, with two abrupt interfaces on Si₃Ge(001), and has no native oxide, interlayer, hydrogen or fixed charge. The insulator has just enough extra anions to take the electrons of the faces' cut bonds. The channel is an unstrained, ordered cell of eight atoms, and not a random alloy. The insulator was melted and quenched between the faces by the learned potential PET-MAD, with every mass set to 25 u, under restraints that keep the channel whole, its back bonds free of anions, the anions apart and the film unpolarised. Then r²SCAN relaxed it for up to about eight steps at one k-point, with the channel's inner planes held, and lined up the two sides by the potentials at their atoms. The insulator's edges are medians over 6 cells of the glass alone, which PET-MAD quenched and r²SCAN relaxed. They are from PBE0 with 1/ε∞ of exact exchange, in one snapshot of PET-MAD's zero-point and 300 K vibrations. The channel's edges are HSE06's at r²SCAN's lattice, with the valence edge raised as spin–orbit coupling raises r²SCAN's. The code is our DFT code, but for the channel's lattice and spin–orbit shift and the glass's ε∞, which are VASP's.", "check_against_measurements": {"summary": "This method failed its check, against internal photoemission from one group on 12 channels and photoemission from seven groups on silicon. Between channels, a change in the insulator's conduction edge over the channel's valence edge was 0.68 eV off (root mean square), where 0.5 was allowed and predicting no change gives 0.70. A change of insulator was 0.69 eV off for electrons, against 0.64, and 0.87 for holes, against 0.92. Without silica, both were about twice as far off as predicting no change. Against internal photoemission, the conduction edges of insulators other than silica lay 0.5 eV too low on silicon, on average, and 0.5 eV too high on germanium. Barriers for holes were 0.7 eV too high on average, and Al₂O₃'s and HfO₂'s on silicon 0.9 to 2.3 eV too high. Nine of the alloy channels weren't compared, SiGe among them. The channel's gap, which the barrier for electrons subtracts, is unchecked, as are the density, the permittivity and the bonds.", "properties": {}}, "caveats": ["The potential feels no long-range field, and it sets where the ions near the interface end up, and so the interface's dipole. Melting eight pairs again in r²SCAN moved their mean barriers by up to 0.7 eV, and the standard errors leave that out.", "A stack has a gap if r²SCAN gives it over 0.3 eV at its one k-point. The others are averaged in, and the mean is unsound if they are the majority.", "By our own rule, a cell is partly crystallised if its cations' strongest Bragg peak is over half a perfect crystal's. Glassy ones have 0.15 to 0.4 of it, and some lie between.", "The hybrid's gaps of these glasses can miss those of real films by about 2 eV either way. Silica's is 9.9 eV against a measured 8.9 (Afanas'ev and Stesmans, 2000)."], "against_photoemission": "This very pair wasn't compared. In the check's Si₀.₆Hf₀.₄O₂ on Si, the insulator's conduction edge over the channel's valence edge is 0.28 eV above one group's measured value, and the barrier for holes is 1.22 eV above one group's measured value. In the check's SiO₂ on Si, the insulator's conduction edge over the channel's valence edge is 0.11 eV below the median of 3 series of measurements (whose values span 0.2 eV), and the barrier for holes is 1.13 eV above the median of 5 series of measurements (whose values span 0.5 eV). This design may miss by another amount.", "this_stack": {"electron_barrier_ev": 1.837, "hole_barrier_ev": 4.552, "r2scan_gap_at_one_k_point_ev": 1.185}, "mean_of_all_stacks": {"electron_barrier_ev": 2.31, "hole_barrier_ev": 4.079, "percent_with_a_gap": 90.0}, "partly_crystallised": false, "strongest_bragg_peak_of_the_cations": 0.175, "mean_atom_of_the_channel_faces": {"bonds_to_insulator_anions": 2.125, "bonds_to_insulator_cations": 0.0, "bonds_along_the_face": 0.0, "share_with_under_four_bonds": 0.0}, "largest_force_left_ev_angstrom": 0.123, "quench_ps": 13.8, "structure_from_learned_potential": {"lattice_angstrom": [[10.99, 0.0, 0.0], [0.0, 10.99, 0.0], [0.0, 0.0, 33.651]], "sites_fractional": [["Si", 0.0167, 0.0256, 0.4071], ["Si", 0.2232, 0.2286, 0.4056], ["Si", 0.0158, 0.5272, 0.4087], ["Si", 0.2267, 0.735, 0.4092], ["Si", 0.5017, 0.0125, 0.4079], ["Si", 0.7113, 0.214, 0.4069], ["Si", 0.5275, 0.5182, 0.4169], ["Si", 0.7487, 0.7176, 0.408], ["Ge", 0.1157, 0.3749, 0.3689], ["Si", 0.3675, 0.1232, 0.3665], ["Ge", 0.1187, 0.874, 0.3682], ["Si", 0.3799, 0.6238, 0.3738], ["Ge", 0.616, 0.3741, 0.3707], ["Si", 0.8686, 0.1246, 0.3681], ["Ge", 0.624, 0.866, 0.3718], ["Si", 0.8804, 0.6219, 0.364], ["Si", 0.9933, 0.2499, 0.3269], ["Ge", 0.2481, 0.9962, 0.3257], ["Si", 0.9983, 0.7513, 0.3253], ["Ge", 0.2527, 0.5002, 0.3291], ["Si", 0.4956, 0.2487, 0.3272], ["Ge", 0.7472, 0.9943, 0.3275], ["Si", 0.4967, 0.747, 0.3288], ["Ge", 0.7481, 0.4943, 0.3267], ["Si", 0.1236, 0.1264, 0.2858], ["Si", 0.3764, 0.3736, 0.2858], ["Si", 0.1236, 0.6264, 0.2858], ["Si", 0.3764, 0.8736, 0.2858], ["Si", 0.6236, 0.1264, 0.2858], ["Si", 0.8764, 0.3736, 0.2858], ["Si", 0.6236, 0.6264, 0.2858], ["Si", 0.8764, 0.8736, 0.2858], ["Si", 0.9986, 0.0014, 0.2458], ["Si", 0.2514, 0.2486, 0.2458], ["Si", 0.9986, 0.5014, 0.2458], ["Si", 0.2514, 0.7486, 0.2458], ["Si", 0.4986, 0.0014, 0.2458], ["Si", 0.7514, 0.2486, 0.2458], ["Si", 0.4986, 0.5014, 0.2458], ["Si", 0.7514, 0.7486, 0.2458], ["Ge", 0.1236, 0.3736, 0.205], ["Si", 0.3764, 0.1264, 0.205], ["Ge", 0.1236, 0.8736, 0.205], ["Si", 0.3764, 0.6264, 0.205], ["Ge", 0.6236, 0.3736, 0.205], ["Si", 0.8764, 0.1264, 0.205], ["Ge", 0.6236, 0.8736, 0.205], ["Si", 0.8764, 0.6264, 0.205], ["Si", 0.9986, 0.2486, 0.1633], ["Ge", 0.2514, 0.0014, 0.1633], ["Si", 0.9986, 0.7486, 0.1633], ["Ge", 0.2514, 0.5014, 0.1633], ["Si", 0.4986, 0.2486, 0.1633], ["Ge", 0.7514, 0.0014, 0.1633], ["Si", 0.4986, 0.7486, 0.1633], ["Ge", 0.7514, 0.5014, 0.1633], ["Si", 0.1236, 0.1264, 0.1225], ["Si", 0.3764, 0.3736, 0.1225], ["Si", 0.1236, 0.6264, 0.1225], ["Si", 0.3764, 0.8736, 0.1225], ["Si", 0.6236, 0.1264, 0.1225], ["Si", 0.8764, 0.3736, 0.1225], ["Si", 0.6236, 0.6264, 0.1225], ["Si", 0.8764, 0.8736, 0.1225], ["Si", 0.9993, 0.0022, 0.0788], ["Si", 0.2495, 0.2508, 0.0813], ["Si", 0.9968, 0.5051, 0.0846], ["Si", 0.2597, 0.7471, 0.0799], ["Si", 0.5016, 0.0011, 0.0826], ["Si", 0.7551, 0.2426, 0.0834], ["Si", 0.4958, 0.503, 0.083], ["Si", 0.7489, 0.7553, 0.0828], ["Ge", 0.111, 0.3737, 0.0423], ["Si", 0.3945, 0.1427, 0.0422], ["Ge", 0.1356, 0.8738, 0.0383], ["Si", 0.3932, 0.6282, 0.0359], ["Ge", 0.6285, 0.3761, 0.0476], ["Si", 0.8691, 0.126, 0.0364], ["Ge", 0.6023, 0.8572, 0.0404], ["Si", 0.9039, 0.6562, 0.047], ["Si", 0.9511, 0.2964, 0.0002], ["Ge", 0.2717, 0.0198, 0.0006], ["Si", 0.0616, 0.7495, 0.9858], ["Ge", 0.2314, 0.5104, 0.0018], ["Si", 0.5325, 0.252, 0.9998], ["Ge", 0.7067, 0.0117, 0.9984], ["Si", 0.5399, 0.6575, 0.9807], ["Ge", 0.7687, 0.5173, 0.0186], ["O", 0.0406, 0.2498, 0.8064], ["O", 0.7422, 0.0209, 0.4861], ["O", 0.4488, 0.4722, 0.6671], ["O", 0.3871, 0.4726, 0.5616], ["O", 0.3822, 0.0893, 0.8721], ["O", 0.2913, 0.6984, 0.5726], ["Si", 0.8955, 0.9998, 0.491], ["O", 0.8521, 0.4026, 0.9876], ["O", 0.1539, 0.1338, 0.9903], ["O", 0.421, 0.4263, 0.89], ["Ba", 0.8017, 0.4024, 0.9085], ["O", 0.9743, 0.843, 0.7612], ["O", 0.3839, 0.8302, 0.7414], ["O", 0.4463, 0.9541, 0.4503], ["Ba", 0.8224, 0.8799, 0.8231], ["Si", 0.2726, 0.5567, 0.5606], ["Si", 0.888, 0.249, 0.6322], ["O", 0.921, 0.7707, 0.9687], ["Si", 0.6405, 0.8531, 0.9237], ["O", 0.2144, 0.4117, 0.6524], ["O", 0.6733, 0.5918, 0.9816], ["O", 0.9925, 0.2598, 0.9531], ["Ba", 0.1659, 0.7001, 0.7836], ["O", 0.9639, 0.9719, 0.4494], ["O", 0.9985, 0.4314, 0.8713], ["Ba", 0.6265, 0.7992, 0.4915], ["O", 0.7606, 0.3137, 0.6254], ["Ba", 0.5119, 0.4332, 0.8133], ["O", 0.5461, 0.7835, 0.955], ["O", 0.9584, 0.4882, 0.5332], ["O", 0.9407, 0.6101, 0.9126], ["O", 0.6336, 0.5937, 0.6217], ["Ba", 0.1392, 0.1518, 0.6769], ["O", 0.6752, 0.2356, 0.5249], ["O", 0.1466, 0.4979, 0.5859], ["O", 0.5929, 0.798, 0.7793], ["O", 0.255, 0.5318, 0.7183], ["O", 0.5237, 0.7711, 0.5783], ["O", 0.6914, 0.7182, 0.7093], ["O", 0.5056, 0.1127, 0.5968], ["O", 0.0781, 0.0668, 0.7558], ["Si", 0.8391, 0.5514, 0.8104], ["Si", 0.6548, 0.6813, 0.7543], ["O", 0.918, 0.1268, 0.6082], ["O", 0.9316, 0.6409, 0.8363], ["Si", 0.4131, 0.4374, 0.9372], ["O", 0.2508, 0.0167, 0.4968], ["O", 0.1923, 0.543, 0.5193], ["Ba", 0.1131, 0.0909, 0.5571], ["Ba", 0.4706, 0.7519, 0.6729], ["O", 0.7468, 0.7498, 0.9112], ["O", 0.1978, 0.9437, 0.8878], ["O", 0.4227, 0.9883, 0.6604], ["O", 0.9396, 0.4708, 0.7851], ["Si", 0.8872, 0.7435, 0.9228], ["Si", 0.23, 0.4105, 0.7476], ["O", 0.2563, 0.8047, 0.4523], ["O", 0.8635, 0.2736, 0.7528], ["O", 0.8115, 0.7567, 0.4492], ["O", 0.4345, 0.9713, 0.8024], ["Si", 0.0874, 0.462, 0.6317], ["Si", 0.39, 0.0446, 0.6168], ["Si", 0.376, 0.0936, 0.8227], ["Ba", 0.0125, 0.7035, 0.4921], ["Ba", 0.4794, 0.0966, 0.7276], ["Ba", 0.757, 0.4733, 0.4946], ["O", 0.1165, 0.6134, 0.984], ["O", 0.9428, 0.5021, 0.4484], ["Ba", 0.3843, 0.2978, 0.5022], ["O", 0.1219, 0.1242, 0.4183], ["O", 0.5076, 0.4656, 0.4604], ["O", 0.574, 0.5599, 0.7528], ["O", 0.9627, 0.8385, 0.8933], ["O", 0.7191, 0.9549, 0.9483], ["Ba", 0.3656, 0.7406, 0.8918], ["O", 0.0105, 0.3367, 0.6258], ["O", 0.3789, 0.7377, 0.8158], ["O", 0.274, 0.4381, 0.9548], ["O", 0.3345, 0.0074, 0.9487], ["O", 0.2686, 0.1276, 0.6169], ["Ba", 0.2108, 0.3558, 0.8608], ["Si", 0.9823, 0.9646, 0.7353], ["Si", 0.0893, 0.1499, 0.9481], ["O", 0.0241, 0.947, 0.6902], ["O", 0.9987, 0.0225, 0.8306], ["O", 0.9309, 0.909, 0.5251], ["Si", 0.3204, 0.4412, 0.6843], ["O", 0.1943, 0.1713, 0.9138], ["Si", 0.66, 0.6956, 0.5883], ["O", 0.1222, 0.6325, 0.4215], ["O", 0.4894, 0.331, 0.9608], ["O", 0.625, 0.1492, 0.9832], ["O", 0.2634, 0.4438, 0.7915], ["Si", 0.0778, 0.9065, 0.914], ["O", 0.6991, 0.6492, 0.5443], ["O", 0.6383, 0.6226, 0.4237], ["O", 0.6739, 0.202, 0.7121], ["O", 0.2893, 0.2938, 0.4408], ["O", 0.7788, 0.6528, 0.7808], ["O", 0.742, 0.806, 0.6063], ["Si", 0.4439, 0.8283, 0.7849], ["O", 0.6024, 0.1176, 0.42], ["Si", 0.0911, 0.4396, 0.5378], ["O", 0.2281, 0.1063, 0.8149], ["Si", 0.0825, 0.1026, 0.8037], ["O", 0.4434, 0.2076, 0.8041], ["Ba", 0.7222, 0.0303, 0.5836], ["O", 0.8472, 0.0389, 0.7354], ["O", 0.568, 0.8832, 0.8848], ["Si", 0.3894, 0.8082, 0.5635], ["Si", 0.0185, 0.5759, 0.8714], ["O", 0.1545, 0.6212, 0.8653], ["O", 0.0201, 0.0273, 0.9341], ["O", 0.3944, 0.8304, 0.5151], ["O", 0.0163, 0.5699, 0.6511], ["Ba", 0.893, 0.7618, 0.6648], ["Ba", 0.5471, 0.3551, 0.5992], ["O", 0.899, 0.2132, 0.6807], ["Si", 0.3276, 0.9117, 0.4784], ["O", 0.9059, 0.1464, 0.5043], ["Ba", 0.6866, 0.4644, 0.6868], ["O", 0.4663, 0.5733, 0.9476], ["O", 0.7612, 0.2519, 0.4517], ["Si", 0.8142, 0.1765, 0.7192], ["O", 0.7436, 0.4754, 0.8357], ["O", 0.145, 0.3081, 0.5337], ["O", 0.1356, 0.8139, 0.9466], ["O", 0.3177, 0.3229, 0.7177], ["Si", 0.7595, 0.1729, 0.493], ["O", 0.3443, 0.9257, 0.5874], ["Si", 0.2864, 0.0534, 0.906], ["Si", 0.9814, 0.3356, 0.7721], ["O", 0.093, 0.3562, 0.7401]]}, "structure_after_r2scan": {"lattice_angstrom": [[10.99, 0.0, 0.0], [0.0, 10.99, 0.0], [0.0, 0.0, 33.651]], "sites_fractional": [["Si", 0.016, 0.0281, 0.407], ["Si", 0.2235, 0.2279, 0.4052], ["Si", 0.0158, 0.528, 0.4074], ["Si", 0.2267, 0.735, 0.4078], ["Si", 0.503, 0.0125, 0.4074], ["Si", 0.7112, 0.2143, 0.4068], ["Si", 0.5257, 0.5189, 0.4152], ["Si", 0.7475, 0.7188, 0.4072], ["Ge", 0.1161, 0.3747, 0.3689], ["Si", 0.3682, 0.1227, 0.3668], ["Ge", 0.117, 0.8756, 0.3682], ["Si", 0.3798, 0.6255, 0.3731], ["Ge", 0.616, 0.3735, 0.3704], ["Si", 0.8689, 0.1265, 0.3681], ["Ge", 0.624, 0.8669, 0.3716], ["Si", 0.8805, 0.6239, 0.3638], ["Si", 0.9944, 0.251, 0.3265], ["Ge", 0.2484, 0.9971, 0.3255], ["Si", 0.9983, 0.7515, 0.3248], ["Ge", 0.2521, 0.5004, 0.3285], ["Si", 0.4955, 0.2477, 0.3269], ["Ge", 0.7478, 0.9958, 0.3272], ["Si", 0.4974, 0.7471, 0.3282], ["Ge", 0.7485, 0.4951, 0.3264], ["Si", 0.1236, 0.1264, 0.2858], ["Si", 0.3764, 0.3736, 0.2858], ["Si", 0.1236, 0.6264, 0.2858], ["Si", 0.3764, 0.8736, 0.2858], ["Si", 0.6236, 0.1264, 0.2858], ["Si", 0.8764, 0.3736, 0.2858], ["Si", 0.6236, 0.6264, 0.2858], ["Si", 0.8764, 0.8736, 0.2858], ["Si", 0.9986, 0.0014, 0.2458], ["Si", 0.2514, 0.2486, 0.2458], ["Si", 0.9986, 0.5014, 0.2458], ["Si", 0.2514, 0.7486, 0.2458], ["Si", 0.4986, 0.0014, 0.2458], ["Si", 0.7514, 0.2486, 0.2458], ["Si", 0.4986, 0.5014, 0.2458], ["Si", 0.7514, 0.7486, 0.2458], ["Ge", 0.1236, 0.3736, 0.205], ["Si", 0.3764, 0.1264, 0.205], ["Ge", 0.1236, 0.8736, 0.205], ["Si", 0.3764, 0.6264, 0.205], ["Ge", 0.6236, 0.3736, 0.205], ["Si", 0.8764, 0.1264, 0.205], ["Ge", 0.6236, 0.8736, 0.205], ["Si", 0.8764, 0.6264, 0.205], ["Si", 0.9986, 0.2486, 0.1633], ["Ge", 0.2514, 0.0014, 0.1633], ["Si", 0.9986, 0.7486, 0.1633], ["Ge", 0.2514, 0.5014, 0.1633], ["Si", 0.4986, 0.2486, 0.1633], ["Ge", 0.7514, 0.0014, 0.1633], ["Si", 0.4986, 0.7486, 0.1633], ["Ge", 0.7514, 0.5014, 0.1633], ["Si", 0.1236, 0.1264, 0.1225], ["Si", 0.3764, 0.3736, 0.1225], ["Si", 0.1236, 0.6264, 0.1225], ["Si", 0.3764, 0.8736, 0.1225], ["Si", 0.6236, 0.1264, 0.1225], ["Si", 0.8764, 0.3736, 0.1225], ["Si", 0.6236, 0.6264, 0.1225], ["Si", 0.8764, 0.8736, 0.1225], ["Si", 1.0, 0.0009, 0.079], ["Si", 0.2495, 0.2496, 0.0814], ["Si", 0.9978, 0.5037, 0.0846], ["Si", 0.2605, 0.7458, 0.0795], ["Si", 0.5044, 0.9993, 0.0827], ["Si", 0.7546, 0.2418, 0.0833], ["Si", 0.4959, 0.5016, 0.0832], ["Si", 0.7499, 0.7555, 0.0828], ["Ge", 0.1112, 0.3706, 0.0421], ["Si", 0.3947, 0.1404, 0.0429], ["Ge", 0.1342, 0.8712, 0.0384], ["Si", 0.3939, 0.6241, 0.0351], ["Ge", 0.6267, 0.374, 0.0472], ["Si", 0.8676, 0.1219, 0.0364], ["Ge", 0.5993, 0.8515, 0.0399], ["Si", 0.9027, 0.6534, 0.0461], ["Si", 0.951, 0.2919, 0.0017], ["Ge", 0.2731, 0.0156, 0.0017], ["Si", 0.054, 0.744, 0.9884], ["Ge", 0.2288, 0.5074, 0.0018], ["Si", 0.5298, 0.2477, 0.0007], ["Ge", 0.7031, 0.0086, 0.9996], ["Si", 0.5359, 0.6476, 0.98], ["Ge", 0.7667, 0.5147, 0.0186], ["O", 0.0435, 0.2385, 0.8048], ["O", 0.7398, 0.0267, 0.4886], ["O", 0.4535, 0.451, 0.666], ["O", 0.3858, 0.4803, 0.5622], ["O", 0.3776, 0.0829, 0.8721], ["O", 0.289, 0.7043, 0.5741], ["Si", 0.8939, 0.0048, 0.4913], ["O", 0.8526, 0.3981, 0.9886], ["O", 0.1536, 0.1272, 0.991], ["O", 0.4137, 0.413, 0.8899], ["Ba", 0.7973, 0.3934, 0.9116], ["O", 0.9693, 0.8334, 0.7602], ["O", 0.3991, 0.836, 0.7396], ["O", 0.446, 0.9534, 0.45], ["Ba", 0.8195, 0.8667, 0.8239], ["Si", 0.2701, 0.5626, 0.5615], ["Si", 0.8899, 0.2478, 0.6323], ["O", 0.9155, 0.7702, 0.969], ["Si", 0.6351, 0.8485, 0.9242], ["O", 0.2166, 0.405, 0.6516], ["O", 0.6712, 0.585, 0.9802], ["O", 0.9928, 0.256, 0.9542], ["Ba", 0.156, 0.685, 0.7863], ["O", 0.9591, 0.9757, 0.4494], ["O", 0.9923, 0.4245, 0.873], ["Ba", 0.6235, 0.8029, 0.4902], ["O", 0.7621, 0.3129, 0.6268], ["Ba", 0.5093, 0.4212, 0.8157], ["O", 0.5402, 0.7743, 0.954], ["O", 0.9554, 0.5005, 0.5333], ["O", 0.9347, 0.6062, 0.9135], ["O", 0.6317, 0.5981, 0.6224], ["Ba", 0.1395, 0.1394, 0.6751], ["O", 0.6791, 0.2451, 0.5261], ["O", 0.1453, 0.5012, 0.5864], ["O", 0.5917, 0.7817, 0.7829], ["O", 0.2637, 0.519, 0.7179], ["O", 0.5209, 0.7767, 0.5795], ["O", 0.6843, 0.7083, 0.7108], ["O", 0.5076, 0.117, 0.5954], ["O", 0.0773, 0.0557, 0.7542], ["Si", 0.8372, 0.5393, 0.8113], ["Si", 0.6506, 0.6683, 0.7558], ["O", 0.9213, 0.1284, 0.6071], ["O", 0.9265, 0.6316, 0.8371], ["Si", 0.4074, 0.4291, 0.9372], ["O", 0.2461, 0.012, 0.496], ["O", 0.1905, 0.5511, 0.5201], ["Ba", 0.1148, 0.0983, 0.5545], ["Ba", 0.4728, 0.7507, 0.6709], ["O", 0.7438, 0.7485, 0.9106], ["O", 0.1941, 0.938, 0.8888], ["O", 0.4212, 0.9899, 0.6585], ["O", 0.9403, 0.4604, 0.7864], ["Si", 0.8831, 0.7409, 0.9235], ["Si", 0.2312, 0.3996, 0.747], ["O", 0.2567, 0.8021, 0.4515], ["O", 0.8641, 0.2657, 0.7525], ["O", 0.8085, 0.7556, 0.4494], ["O", 0.4383, 0.9634, 0.8035], ["Si", 0.0906, 0.4606, 0.6323], ["Si", 0.391, 0.0497, 0.615], ["Si", 0.3753, 0.0845, 0.823], ["Ba", 0.0136, 0.7107, 0.4893], ["Ba", 0.476, 0.0854, 0.7278], ["Ba", 0.7576, 0.4805, 0.4908], ["O", 0.114, 0.6096, 0.9833], ["O", 0.946, 0.5039, 0.4482], ["Ba", 0.3819, 0.3102, 0.5009], ["O", 0.1218, 0.1245, 0.419], ["O", 0.5064, 0.4687, 0.4594], ["O", 0.5708, 0.5462, 0.7543], ["O", 0.9617, 0.833, 0.8937], ["O", 0.7113, 0.951, 0.9488], ["Ba", 0.3619, 0.7369, 0.8926], ["O", 0.0098, 0.3381, 0.6264], ["O", 0.3675, 0.7338, 0.8136], ["O", 0.268, 0.4336, 0.9542], ["O", 0.3341, 0.0016, 0.949], ["O", 0.2701, 0.1338, 0.6155], ["Ba", 0.2036, 0.3468, 0.862], ["Si", 0.9793, 0.9546, 0.7344], ["Si", 0.0878, 0.1449, 0.9494], ["O", 0.0197, 0.9361, 0.6891], ["O", 0.9962, 0.0118, 0.8285], ["O", 0.931, 0.9149, 0.5256], ["Si", 0.324, 0.426, 0.6836], ["O", 0.1923, 0.1656, 0.9146], ["Si", 0.6562, 0.698, 0.5879], ["O", 0.1237, 0.632, 0.4202], ["O", 0.4835, 0.3247, 0.9614], ["O", 0.6225, 0.1462, 0.9834], ["O", 0.2623, 0.4304, 0.7913], ["Si", 0.0749, 0.9012, 0.9158], ["O", 0.69, 0.6494, 0.544], ["O", 0.6386, 0.6213, 0.4223], ["O", 0.6734, 0.1952, 0.7121], ["O", 0.2861, 0.2942, 0.4412], ["O", 0.7775, 0.6384, 0.7807], ["O", 0.7407, 0.8074, 0.6056], ["Si", 0.4443, 0.8222, 0.7849], ["O", 0.6039, 0.1165, 0.4206], ["Si", 0.087, 0.4484, 0.5373], ["O", 0.228, 0.0915, 0.8132], ["Si", 0.0828, 0.0909, 0.8021], ["O", 0.4417, 0.1984, 0.8038], ["Ba", 0.7245, 0.0318, 0.583], ["O", 0.8458, 0.0313, 0.7344], ["O", 0.5622, 0.8772, 0.885], ["Si", 0.3874, 0.8125, 0.5632], ["Si", 0.0128, 0.5687, 0.8732], ["O", 0.1489, 0.6132, 0.8655], ["O", 0.0168, 0.024, 0.9346], ["O", 0.3928, 0.8297, 0.5147], ["O", 0.0252, 0.5695, 0.6532], ["Ba", 0.8853, 0.752, 0.6646], ["Ba", 0.5577, 0.3607, 0.5943], ["O", 0.8999, 0.2051, 0.6804], ["Si", 0.3262, 0.9096, 0.4773], ["O", 0.9065, 0.1517, 0.5044], ["Ba", 0.6807, 0.4533, 0.6882], ["O", 0.4641, 0.5644, 0.9457], ["O", 0.7589, 0.2548, 0.4521], ["Si", 0.814, 0.1694, 0.7188], ["O", 0.7413, 0.4631, 0.8362], ["O", 0.1396, 0.3168, 0.5325], ["O", 0.1311, 0.8105, 0.9487], ["O", 0.3149, 0.3077, 0.717], ["Si", 0.7599, 0.1795, 0.4939], ["O", 0.3429, 0.9335, 0.5852], ["Si", 0.2836, 0.0476, 0.9068], ["Si", 0.9826, 0.327, 0.7717], ["O", 0.0917, 0.3521, 0.7391]]}, "definitions": "The barrier for holes is the channel's valence edge less the insulator's, and that for electrons is the insulator's conduction edge less the channel's. By our own rule, the glass's valence edge passes over one filled level for every 20 anions, which in oxides usually puts it 0.2 to 0.7 eV under the highest, and with nitrogen can put it further. Its conduction edge passes over up to as many empty levels that are spread over fewer than ten atoms.", "run_times": ["r²SCAN and HSE06 on the channel's crystal in our DFT code (8 atoms): 120 s on 16 vCPUs (Intel Xeon).", "melt, quench and vibrations of the glass with PET-MAD, 6 runs (104 atoms): 977 to 2,021 s each on 4 vCPUs (AMD EPYC, Intel Xeon).", "r²SCAN relaxation of the glass in our DFT code, 6 runs (104 atoms): 149 to 1,485 s each on 16 vCPUs (AMD EPYC, Intel Xeon).", "levels of the glass in our DFT code, once with HSE06 and twice with dielectric-dependent PBE0, 6 runs (104 atoms): 160 to 282 s each on 16 vCPUs (AMD EPYC).", "melt and quench of the insulator on the channel with PET-MAD, 10 runs (221 atoms): 828 to 1,440 s each on 16 vCPUs (AMD EPYC).", "r²SCAN relaxation of the stack in our DFT code, 10 runs (221 atoms): 149 to 398 s each on 16 vCPUs (AMD EPYC, Intel Xeon)."]}